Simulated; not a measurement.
{"formula": "NaPb2BiSe4", "space_group": "P2/m", "property": "spin–orbit splittings at the band edges", "method": {"name": "r²SCAN with spin–orbit coupling", "program": "dft", "known_error": "In our tests on 11 semiconductors with no atom heavier than tellurium, r²SCAN's split-off energies were typically 5% under the measured ones (in Carrier and Wei, arXiv:cond-mat/0403409), while its gaps are usually too narrow, and its spin splittings have had only one test against measurement (Sakano et al., arXiv:1205.3005)."}, "notes": ["The bands, and so the gap, were made self-consistent with spin–orbit coupling, with no atom moved.", "The remaining notes are on the crystal's structure and ground state.", "Without spin–orbit coupling, the gap in r²SCAN+rVV10 of a compound of Pb, Bi or Po can be far wider than the real one, as it is in PbTe and Bi₂Te₃.", "With spin–orbit coupling a gap in r²SCAN+rVV10 is usually too narrow, so it needn't be nearer the real one than the gap without."], "values": {"r²SCAN_gap_without_the_coupling_eV": 0.28, "r²SCAN_gap_with_the_coupling_eV": 0.0}, "structure": {"cell": {"a": 7.347, "b": 4.265, "c": 7.373, "beta": 108.75}, "sites": [["Na", "1a", 0, 0, 0], ["Pb", "1e", 0.5, 0.5, 0], ["Pb", "1g", 0.5, 0, 0.5], ["Bi", "1f", 0, 0.5, 0.5], ["Se", "2m", 0.2361, 0, 0.747], ["Se", "2n", 0.2411, 0.5, 0.2502]], "relaxed_in": "r²SCAN+rVV10", "starting_structure": "a calculated one from the Alexandria database"}, "ground_state": {"method": "r²SCAN+rVV10", "program": "dft", "energy_above_hull_meV_per_atom": 31, "magnetic_order": "none"}, "notes_on_the_results": {"notes": ["With the coupling any gap is under 0.05 eV in this functional, so there are no band edges to tell of.", "HSE06 with the coupling keeps a gap, of 0.07 eV.", "The remaining notes are on the crystal's structure and ground state.", "Spin–orbit coupling takes the ground state's density of states at the Fermi level from 0.00 to 0.02 per eV per atom."]}, "run_times": {"this_property": ["r²SCAN single point, 2 runs (8 atoms): 11 s (48 k-points) and 22 s (180 k-points) on 4 vCPUs (Intel Xeon).", "r²SCAN single point with band energies (8 atoms, 120 k-points, bands at 192 k-points): 12 s on 16 vCPUs (Intel Xeon).", "r²SCAN single point with band energies, 2 runs (8 atoms, 120 k-points): 19 s (bands at 5 k-points) and 23 s (bands at 34 k-points) on 4 vCPUs (Intel Xeon).", "r²SCAN+SOC single point with band energies (8 atoms, 80 k-points, with a search for the band edges over many further k-points): 13 s on 16 vCPUs (Intel Xeon).", "Together these used 12 vCPU-minutes."]}}